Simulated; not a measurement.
{"formula": "Ta4Mo3", "space_group": "I4/mmm", "property": "orbital make-up of the electronic states", "method": {"name": "r²SCAN, with Löwdin's projections of the states", "program": "our DFT code", "known_error": "In our tests on 61 crystals, our DFT code and VASP agreed within 0.05 eV on a centre and 1 point on a share nine times in ten, but another choice of orbitals often changes a share by 10 to 60% of itself, and typically moves a centre by 0.1 eV, or by 0.3 for an early metal's d and 0.7 for a metal's p."}, "notes": ["Our DFT code projects the states on free atoms' orbitals, made orthogonal by Löwdin's method, and our own script averages over energy, so counts and shares are approximate.", "A shell's centre is the mean energy of the middle 80% of its filled states, over all its element's atoms, and its marks are the means around their 10% and 90% points. Its count includes its share of the bonds, so a formally empty shell has one too.", "Energies are from the Fermi level, and states are counted down to −17 eV. A shell may have gaps between its marks, so its centre is a mean and needn't be a level. Weight in a distant band can pull a mark far out, and the centre too.", "Densities of states are of both spins, and are converged to about 5%, except beside narrow peaks and in dips. Those at the Fermi level are averaged over about 0.1 eV, so beside a steep edge they take in its tail.", "The rest of the states lies in shells that aren't named, such as most elements' outer s, or in no orbital, as between the atoms. Most metals' empty p shells aren't projected on, so their neighbours' counts and shares take in part of that weight.", "These states are calculated without spin–orbit coupling, which would split Ta 5d."], "values": {"filled_shells": {"Ta 5d": {"electrons_per_atom": 3.9, "centre_eV": -1.95, "lower_mark_eV": -3.9, "upper_mark_eV": -0.4}, "Mo 4d": {"electrons_per_atom": 5.3, "centre_eV": -1.93, "lower_mark_eV": -3.9, "upper_mark_eV": -0.4}}, "states_at_the_fermi_level_per_eV_per_atom": 0.88, "mean_states_per_eV_per_atom_in_ranges_from_the_fermi_level": {"−1.5 to 0 eV": 1.32, "−0.3 to 0 eV": 1.1, "0 to 0.3 eV": 0.59, "0 to 1.5 eV": 0.39}, "shares_at_the_fermi_level_percent": {"Mo 4d": 44, "Ta 5d": 41, "the rest": 15}, "states_at_the_fermi_level_per_eV_per_atom_of_its_element": {"Ta 5d": 0.63, "Mo 4d": 0.9}}, "structure": {"cell": {"a": 3.227, "c": 22.613}, "sites": [["Ta", "4e", 0, 0, 0.289], ["Ta", "4e", 0, 0, 0.4293], ["Mo", "2a", 0, 0, 0], ["Mo", "4e", 0, 0, 0.1424]], "relaxed_in": "r²SCAN", "starting_structure": "a calculated one from the Alexandria database"}, "ground_state": {"method": "r²SCAN", "program": "our DFT code", "energy_above_hull_meV_per_atom": 3, "magnetic_order": "none"}, "notes_on_the_results": {"notes": ["Within 1.5 eV of the Fermi level the density of states, per eV and atom and averaged over about 0.1 eV, is highest (1.78) at −0.65 eV. It stays above half of that from −2.23 to −0.03 eV. Within 1.5 eV of the Fermi level it is lowest (0.22) at +0.95 eV."]}, "run_times": {"this_property": ["Our DFT code, r²SCAN single point with density of states (7 atoms, 11×11×11 k-mesh, 21×21×21 k-mesh for the density of states): 22 s on 16 vCPUs (AMD EPYC)."]}}